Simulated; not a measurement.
{"formula": "CsNi(CN)2Cl", "space_group": "I4/mmm", "property": "altermagnetism and spin splitting", "method": {"name": "r²SCAN", "program": "dft", "known_error": "Its classing of a given order agreed with a second analysis for all 137 antiferromagnets in our tests, so it is as sure as the calculated order and structure."}, "notes": ["The remaining notes are on the crystal's structure and ground state.", "r²SCAN can choose the wrong magnetic order, or give one to a crystal that really has none."], "caution": "The crystal's structure or ground state is in some doubt; see the notes after the results.", "structure": {"cell": {"a": 7.095, "c": 11.077}, "sites": [["Cs", "4d", 0, 0.5, 0.25], ["Ni", "2a", 0, 0, 0], ["Ni", "2b", 0, 0, 0.5], ["C", "8h", 0.1825, 0.1825, 0], ["N", "8h", 0.2983, 0.2983, 0], ["Cl", "4e", 0, 0, 0.2771]], "relaxed_in": "r²SCAN", "starting_structure": "a calculated one from the Open Quantum Materials Database"}, "values": {"is_altermagnet": false, "largest_spin_moment_within_a_sphere_μB": 1.62}, "ground_state": {"method": "r²SCAN", "program": "dft", "energy_above_hull_meV_per_atom": 149, "magnetic_order": "antiferromagnetic"}, "notes_on_the_results": {"notes": ["In the calculated order, spins are opposed in half of the Ni2–Ni2 pairs at 7.09 Å and in half at 7.47 Å. An element's sites are numbered as they come in the structure. The real crystal's pattern can be another.", "It isn't an altermagnet, since a translation takes one spin's atoms to the other's, which makes the two spins' bands the same at every k-point. None of the orders that were searched is one.", "The remaining notes are on the crystal's structure and ground state.", "Without a U, the gap in r²SCAN of a compound with moments on an open d shell can be several times too narrow."]}}